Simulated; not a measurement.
{"material": "amorphous SiO₂/largely crystalline HfO₂ with an oxide layer of 50% Eu and 50% La", "family": "dipole layers between amorphous silica and largely crystalline hafnia", "design": {"dopant": "La", "codopant": "Eu", "share": 50}, "added_cations_1e14_per_cm2": {"Eu": 3.63, "La": 3.63}, "method": "Learned potentials made this structure. NEP89 quenched the two films, and PET-MAD relaxed them, and then, with every mass set to 25 u, melted the middle of the stack at 5000 K, held it at 3200 K for 4.5 ps, cooled it to 1400 K in 9 ps and then to 100 K, and relaxed it. r²SCAN in VASP at 420 eV (PAW, Γ point, dipole correction) then relaxed it for up to 12 steps, towards 0.12 eV/Å. Atoms tagged 0 stayed where the potentials put them, and those tagged 2 moved as one body. A threshold shift is the vacuum step of a blank, which is the same stack with a layer of HfO₂, less this stack's. The learned potential is poor for open 4f shells, so it melted Y in place of Eu, and only the DFT relaxation tells the two apart. There Eu is trivalent, with its 4f electrons held in the core, so their levels are left out of the gap. Our DFT code has no PAW file of Eu, Gd or Yb with 4f in the core, so VASP calculated these cells. The undoped ones are our DFT code's.", "check_against_measurements": "This method missed its check: for six elements, differences between mean shifts were 0.32 V off, where 0.25 was allowed and predicting no change gives 0.44. That supports a large change's direction, and not its size. The other quantities are unchecked. No measured shift was compared for Eu.", "limits": "There is no silicon channel, gate metal or fixed charge, and the layer was put at the interface by hand. The potentials have no explicit long-range electrostatics. PET-MAD's energies favour large dipoles more than r²SCAN's do, so it probably exaggerates differences between layers. The slab's free faces can set its gap. The melt's height is fixed by an assumed volume for each oxide, which the added thickness mostly repeats.", "note": "This is one small glass. Its step scatters from glass to glass by 0.6 to 1.2 V, depending on the layer, so only the mean of many is a prediction. A state's shares are of its weight inside VASP's PAW spheres, and another division would give other shares.", "zero_of_the_shifts": "The blank only adds HfO₂ to HfO₂, which should shift nothing, yet its vacuum step lies 0.26 ± 0.05 V from that of the stack with no layer, for an unknown cause. So the zero of these shifts is unsure by about that much, and those from the blank were mostly more negative than the measured ones.", "threshold_shift_of_all_cells_V": {"mean": -0.536, "standard_error": 0.068, "cells": 127, "mean_from_the_stack_with_no_layer": -0.275}, "r2SCAN": {"vacuum_step_hafnia_less_silica_eV": -1.968, "slab_gap_eV": 3.567, "highest_filled_state_shares": {"O": 0.86, "Si": 0.01, "Hf": 0.0, "Eu": 0.13, "La": 0.0}, "lowest_empty_state_shares": {"O": 0.14, "Si": 0.0, "Hf": 0.85, "Eu": 0.0, "La": 0.0}, "threshold_shift_V": 1.083, "largest_force_left_eV_per_angstrom": 0.162, "dopants": {"Eu": {"effective_coordination_number": 4.98, "oxygen_bond_angstrom": 2.288, "share_of_its_oxygens_on_Si": 0.72, "share_of_its_oxygens_on_Hf": 0.22}, "La": {"effective_coordination_number": 5.12, "oxygen_bond_angstrom": 2.416, "share_of_its_oxygens_on_Si": 0.44, "share_of_its_oxygens_on_Hf": 0.61}}, "Si_O_Si_bridges": 41, "oxygens_on_one_Si": 15, "O_O_bonds": 0}, "structure_from_the_learned_potentials": {"cell_angstrom": [10.5, 10.5, 29.0], "elements": "O Si O O O O Si O O O Si O O Si O O Si Si Si O O Si O O O Si Si O Si O O O Si O O Si Si O O Si O Si O Si O O O O Si Si O O Si O O Si O O Si O O O O O O O Si O O O Si O O O Hf O O O O O Hf O O Hf O O Hf O O O Hf O O O Hf O O O Hf O Hf O O O O O O O O O O O Hf O O Hf Hf Hf O O Hf O O Hf Hf Hf Hf Hf Hf Hf O O O Hf Hf Hf O O O O O O Hf O Eu La O O O O O O O Eu O La La Eu Eu O O O La O", "tags": "01001000101100110111010010110011010010011000100000010010000101110110111111221222111211221221211221211122211212222211212222212122211111112111121211111111111111111111", "positions_angstrom": [[7.891, 5.193, 6.147], [9.26, 1.791, 10.548], [6.822, 0.282, 7.876], [1.609, 0.13, 7.827], [2.021, 1.448, 10.062], [0.536, 1.276, 5.705], [8.693, 3.921, 6.811], [8.406, 7.182, 7.848], [1.975, 6.999, 9.817], [0.491, 7.145, 7.74], [9.015, 4.631, 9.915], [7.895, 1.952, 9.651], [2.058, 3.404, 5.197], [9.74, 7.282, 8.786], [9.905, 6.043, 9.862], [7.274, 9.014, 9.58], [4.563, 2.6, 8.085], [1.972, 5.711, 13.942], [3.699, 3.29, 13.303], [7.74, 4.847, 10.811], [5.439, 8.671, 7.58], [8.527, 9.149, 10.55], [3.94, 5.146, 5.058], [1.858, 6.798, 5.467], [2.861, 3.167, 11.836], [4.308, 0.776, 5.756], [9.933, 5.113, 15.327], [0.291, 9.364, 13.393], [6.03, 9.64, 8.73], [7.02, 7.79, 5.674], [0.812, 4.717, 14.551], [3.141, 8.885, 11.634], [7.302, 1.797, 8.142], [9.863, 8.579, 9.752], [4.41, 7.724, 5.312], [0.564, 7.515, 6.144], [7.05, 8.155, 12.87], [9.622, 7.086, 5.516], [4.414, 2.258, 5.008], [3.38, 1.872, 10.866], [9.016, 0.066, 11.108], [1.221, 1.483, 8.629], [6.127, 2.892, 8.183], [3.434, 6.524, 5.794], [9.975, 4.217, 16.743], [3.928, 3.719, 7.131], [5.436, 10.142, 5.399], [4.317, 1.161, 7.348], [8.194, 6.815, 6.267], [3.628, 3.622, 5.542], [8.135, 2.38, 6.858], [3.291, 4.781, 13.787], [0.884, 2.815, 6.126], [3.536, 6.479, 7.404], [10.225, 1.342, 9.227], [1.424, 10.497, 6.205], [8.848, 4.271, 8.371], [2.868, 0.084, 5.469], [5.616, 8.594, 5.963], [10.115, 3.544, 10.446], [0.703, 9.109, 5.886], [8.724, 4.251, 14.644], [5.296, 3.181, 13.129], [4.901, 9.906, 9.834], [10.112, 3.799, 6.037], [4.217, 2.455, 9.633], [3.372, 6.488, 9.08], [1.507, 2.741, 7.642], [3.354, 4.954, 9.547], [8.297, 8.12, 11.78], [4.522, 8.672, 10.877], [4.536, 7.363, 9.877], [3.314, 2.081, 14.317], [6.556, 0.752, 20.364], [10.045, 0.645, 22.463], [8.298, 10.029, 22.176], [0.957, 0.888, 18.16], [6.546, 9.707, 23.988], [8.296, 7.305, 21.984], [8.293, 2.056, 21.976], [10.049, 5.045, 18.581], [7.044, 3.955, 16.86], [8.489, 1.465, 17.917], [4.794, 8.56, 23.565], [5.43, 8.045, 18.048], [2.646, 3.698, 16.917], [1.294, 8.561, 23.568], [1.294, 4.783, 22.178], [8.319, 6.324, 18.238], [4.794, 10.03, 22.173], [8.294, 3.307, 23.562], [4.742, 5.432, 18.527], [8.295, 4.78, 22.176], [3.096, 8.415, 19.136], [8.442, 7.579, 19.823], [3.046, 2.014, 23.932], [3.049, 7.266, 23.941], [1.441, 6.151, 12.436], [6.545, 5.894, 22.467], [2.984, 0.665, 20.406], [9.699, 10.272, 18.243], [3.258, 3.032, 19.653], [4.792, 4.782, 22.177], [6.541, 7.266, 23.936], [6.544, 2.015, 23.93], [7.978, 9.13, 18.71], [6.183, 3.092, 19.481], [4.791, 7.307, 21.981], [2.993, 6.086, 20.348], [4.792, 2.056, 21.976], [10.041, 2.013, 23.935], [1.294, 10.031, 22.175], [3.044, 0.645, 22.461], [1.291, 7.309, 21.986], [10.031, 1.647, 15.264], [8.046, 2.05, 19.839], [8.296, 8.559, 23.567], [2.788, 4.616, 18.544], [3.043, 9.707, 23.988], [1.291, 2.058, 21.978], [4.793, 3.307, 23.562], [10.046, 9.706, 23.992], [10.042, 7.264, 23.944], [1.442, 7.495, 19.836], [10.044, 5.897, 22.47], [1.415, 1.854, 19.84], [1.293, 3.309, 23.564], [6.546, 0.644, 22.46], [3.043, 5.897, 22.469], [4.737, 1.626, 19.778], [9.917, 1.051, 20.264], [1.298, 6.184, 18.295], [2.371, 9.773, 16.266], [8.392, 2.627, 16.018], [4.71, 7.129, 19.671], [6.742, 4.78, 18.556], [6.544, 4.455, 23.99], [8.542, 3.96, 19.411], [6.622, 6.426, 20.238], [0.879, 3.723, 19.267], [10.376, 8.708, 19.474], [10.044, 4.454, 23.992], [4.042, 9.479, 17.305], [3.042, 4.455, 23.992], [0.75, 8.484, 15.324], [7.325, 8.338, 16.298], [8.988, 2.176, 12.134], [4.454, 0.72, 18.058], [7.353, 1.638, 14.69], [5.367, 9.59, 15.817], [9.74, 6.688, 15.533], [5.696, 8.64, 12.052], [10.063, 6.261, 20.321], [1.576, 4.851, 10.643], [9.514, 9.449, 16.475], [1.731, 1.849, 16.012], [7.187, 4.435, 12.922], [9.142, 0.477, 13.539], [1.205, 8.225, 11.605], [6.917, 6.784, 13.67], [4.148, 0.944, 11.89], [7.412, 9.422, 13.865], [5.309, 0.601, 13.854], [2.204, 7.007, 14.818]]}, "structure_after_r2SCAN": {"cell_angstrom": [10.5, 10.5, 29.0], "elements": "O Si O O O O Si O O O Si O O Si O O Si Si Si O O Si O O O Si Si O Si O O O Si O O Si Si O O Si O Si O Si O O O O Si Si O O Si O O Si O O Si O O O O O O O Si O O O Si O O O Hf O O O O O Hf O O Hf O O Hf O O O Hf O O O Hf O O O Hf O Hf O O O O O O O O O O O Hf O O Hf Hf Hf O O Hf O O Hf Hf Hf Hf Hf Hf Hf O O O Hf Hf Hf O O O O O O Hf O Eu La O O O O O O O Eu O La La Eu Eu O O O La O", "tags": "01001000101100110111010010110011010010011000100000010010000101110110111111221222111211221221211221211122211212222211212222212122211111112111121211111111111111111111", "positions_angstrom": [[7.891, 5.193, 6.147], [9.247, 1.82, 10.533], [6.822, 0.282, 7.876], [1.609, 0.13, 7.827], [2.013, 1.448, 10.057], [0.536, 1.276, 5.705], [8.693, 3.921, 6.811], [8.406, 7.182, 7.848], [1.985, 7.01, 9.788], [0.491, 7.145, 7.74], [8.985, 4.647, 9.905], [7.877, 1.954, 9.65], [2.058, 3.404, 5.197], [9.74, 7.282, 8.786], [9.897, 6.048, 9.865], [7.257, 9.01, 9.589], [4.563, 2.6, 8.085], [1.819, 5.756, 13.952], [3.556, 3.31, 13.315], [7.691, 4.898, 10.756], [5.439, 8.671, 7.58], [8.51, 9.172, 10.545], [3.94, 5.146, 5.058], [1.858, 6.798, 5.467], [2.804, 3.17, 11.819], [4.308, 0.776, 5.756], [9.677, 5.214, 15.217], [0.216, 9.435, 13.404], [6.03, 9.64, 8.73], [7.02, 7.79, 5.674], [0.577, 4.822, 14.491], [3.107, 8.942, 11.6], [7.302, 1.797, 8.142], [9.839, 8.584, 9.747], [4.41, 7.724, 5.312], [0.564, 7.515, 6.144], [6.975, 8.214, 12.836], [9.622, 7.086, 5.516], [4.414, 2.258, 5.008], [3.359, 1.896, 10.847], [9.013, 0.086, 11.085], [1.221, 1.483, 8.629], [6.127, 2.892, 8.183], [3.434, 6.524, 5.794], [9.627, 4.377, 16.655], [3.928, 3.719, 7.131], [5.436, 10.142, 5.399], [4.317, 1.161, 7.348], [8.194, 6.815, 6.267], [3.628, 3.622, 5.542], [8.135, 2.38, 6.858], [3.106, 4.773, 13.828], [0.884, 2.815, 6.126], [3.536, 6.479, 7.404], [10.224, 1.354, 9.224], [1.424, 10.497, 6.205], [8.848, 4.271, 8.371], [2.868, 0.084, 5.469], [5.616, 8.594, 5.963], [10.063, 3.541, 10.435], [0.703, 9.109, 5.886], [8.502, 4.341, 14.501], [5.15, 3.236, 13.149], [4.879, 9.948, 9.8], [10.112, 3.799, 6.037], [4.204, 2.482, 9.631], [3.393, 6.502, 9.068], [1.507, 2.741, 7.642], [3.421, 4.979, 9.566], [8.266, 8.172, 11.805], [4.48, 8.72, 10.836], [4.538, 7.404, 9.859], [3.158, 2.07, 14.279], [6.077, 0.998, 20.199], [9.559, 0.91, 22.27], [7.812, 10.294, 21.983], [0.543, 1.078, 18.044], [6.06, 9.972, 23.794], [7.81, 7.57, 21.791], [7.807, 2.32, 21.783], [9.595, 5.259, 18.441], [6.721, 4.159, 16.683], [8.078, 1.666, 17.778], [4.309, 8.824, 23.372], [5.1, 8.2, 17.99], [2.283, 3.872, 16.771], [0.808, 8.826, 23.375], [0.808, 5.048, 21.985], [7.866, 6.556, 18.053], [4.308, 10.295, 21.98], [7.808, 3.571, 23.369], [4.289, 5.614, 18.373], [7.81, 5.045, 21.983], [2.693, 8.595, 18.956], [7.982, 7.794, 19.646], [2.56, 2.279, 23.739], [2.564, 7.53, 23.748], [1.375, 6.208, 12.429], [6.059, 6.159, 22.274], [2.523, 0.913, 20.23], [9.286, 10.482, 18.087], [2.789, 3.251, 19.454], [4.307, 5.047, 21.984], [6.056, 7.531, 23.742], [6.058, 2.279, 23.737], [7.58, 9.36, 18.561], [5.733, 3.285, 19.227], [4.305, 7.572, 21.788], [2.51, 6.301, 20.182], [4.307, 2.321, 21.783], [9.555, 2.278, 23.742], [0.808, 10.296, 21.982], [2.558, 0.91, 22.268], [0.806, 7.574, 21.793], [9.799, 1.821, 15.308], [7.574, 2.274, 19.652], [7.81, 8.824, 23.374], [2.334, 4.841, 18.357], [2.558, 9.972, 23.795], [0.805, 2.323, 21.785], [4.307, 3.571, 23.369], [9.56, 9.97, 23.798], [9.556, 7.528, 23.751], [1.012, 7.719, 19.642], [9.558, 6.161, 22.277], [0.954, 2.101, 19.677], [0.807, 3.574, 23.371], [6.061, 0.908, 22.267], [2.558, 6.162, 22.276], [4.272, 1.869, 19.595], [9.45, 1.28, 20.108], [0.835, 6.414, 18.109], [2.156, 9.927, 16.189], [8.118, 2.783, 15.93], [4.274, 7.293, 19.521], [6.3, 4.973, 18.339], [6.058, 4.72, 23.797], [8.078, 4.182, 19.25], [6.175, 6.59, 20.087], [0.436, 3.97, 19.122], [9.952, 8.912, 19.289], [9.558, 4.719, 23.799], [3.804, 9.648, 17.218], [2.557, 4.72, 23.799], [0.563, 8.536, 15.345], [7.11, 8.362, 16.14], [8.962, 2.206, 12.116], [4.075, 0.955, 17.88], [7.17, 1.729, 14.62], [5.138, 9.681, 15.754], [9.451, 6.786, 15.429], [5.651, 8.67, 11.996], [9.594, 6.494, 20.149], [1.56, 4.862, 10.617], [9.182, 9.601, 16.344], [1.533, 1.909, 15.935], [6.971, 4.542, 12.808], [9.037, 0.543, 13.57], [1.128, 8.292, 11.581], [6.809, 6.864, 13.672], [4.126, 0.953, 11.847], [7.27, 9.477, 13.848], [5.191, 0.641, 13.829], [2.072, 7.027, 14.863]]}, "run_times": ["melt and quench of 2 cells with the learned potential PET-MAD, 64 runs (164 atoms): 2,066 to 4,894 s each on 4 vCPUs (AMD EPYC, Intel Xeon).", "r²SCAN relaxation in VASP, 127 runs (164 atoms): 2,316 to 6,812 s each on 16 vCPUs (AMD EPYC, Intel Xeon).", "HSE06 single point in VASP, 4 runs (164 atoms): 1,960 to 2,099 s each on 16 vCPUs (AMD EPYC)."]}